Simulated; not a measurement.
{"formula": "Pd3AgTe", "space_group": "P2_1/m", "property": "orbital make-up of the electronic states", "method": {"name": "r²SCAN, with Löwdin's projections of the states", "program": "our DFT code", "known_error": "In our tests on 61 crystals, our DFT code and VASP agreed within 0.05 eV on a centre and 1 point on a share nine times in ten, but another choice of orbitals often changes a share by 10 to 60% of itself, and typically moves a centre by 0.1 eV, or by 0.3 for an early metal's d and 0.7 for a metal's p."}, "notes": ["Our DFT code projects the states on free atoms' orbitals, made orthogonal by Löwdin's method, and our own script averages over energy, so counts and shares are approximate.", "A shell's centre is the mean energy of the middle 80% of its filled states, over all its element's atoms, and its marks are the means around their 10% and 90% points. Its count includes its share of the bonds, so a formally empty shell has one too.", "Energies are from the Fermi level, and states are counted down to −12 eV, or −17 for Te 5s and Te 5p. A shell may have gaps between its marks, so its centre is a mean and needn't be a level. Weight in a distant band can pull a mark far out, and the centre too.", "Densities of states are of both spins, and are converged to about 5%, except beside narrow peaks and in dips. Those at the Fermi level are averaged over about 0.1 eV, so beside a steep edge they take in its tail.", "The rest of the states lies in shells that aren't named, such as most elements' outer s, or in no orbital, as between the atoms. Most metals' empty p shells aren't projected on, so their neighbours' counts and shares take in part of that weight.", "These states are calculated without spin–orbit coupling, which would split Te 5p."], "values": {"filled_shells": {"Pd 4d": {"electrons_per_atom": 9.4, "centre_eV": -2.65, "lower_mark_eV": -4.9, "upper_mark_eV": -1.1}, "Ag 4d": {"electrons_per_atom": 9.9, "centre_eV": -4.49, "lower_mark_eV": -5.5, "upper_mark_eV": -2.5}, "Te 5s": {"electrons_per_atom": 1.8, "centre_eV": -12.49, "lower_mark_eV": -13.2, "upper_mark_eV": -4.5}, "Te 5p": {"electrons_per_atom": 4.0, "centre_eV": -4.98, "lower_mark_eV": -6.7, "upper_mark_eV": -1.0}}, "states_at_the_fermi_level_per_eV_per_atom": 0.35, "mean_states_per_eV_per_atom_in_ranges_from_the_fermi_level": {"−1.5 to 0 eV": 0.9, "−0.3 to 0 eV": 0.36, "0 to 0.3 eV": 0.35, "0 to 1.5 eV": 0.32}, "shares_at_the_fermi_level_percent": {"Pd 4d": 47, "Te 5p": 23, "Te 5s": 4, "Ag 4d": 3, "the rest": 23}, "states_at_the_fermi_level_per_eV_per_atom_of_its_element": {"Pd 4d": 0.28, "Ag 4d": 0.052, "Te 5s": 0.068, "Te 5p": 0.41}}, "structure": {"cell": {"a": 4.917, "b": 4.782, "c": 7.571, "beta": 105.32}, "sites": [["Pd", "2e", -0.007, 0.25, 0.3917], ["Pd", "2e", 0.5914, 0.25, 0.6044], ["Pd", "2e", 0.8307, 0.25, 0.003], ["Ag", "2e", 0.4079, 0.25, 0.2026], ["Te", "2e", 0.1575, 0.25, 0.7676]], "relaxed_in": "r²SCAN", "starting_structure": "a calculated one from the Alexandria database"}, "ground_state": {"method": "r²SCAN", "program": "our DFT code", "energy_above_hull_meV_per_atom": 34, "magnetic_order": "none"}, "notes_on_the_results": {"notes": ["Within 1.5 eV of the Fermi level the density of states, per eV and atom and averaged over about 0.1 eV, is highest (1.86) at the lower end of that range. Within 1.5 eV of the Fermi level it is lowest (0.28) at +1.45 eV."]}, "run_times": {"this_property": ["Our DFT code, r²SCAN single point with density of states (10 atoms, 320 k-points, 1,764-point k-mesh for the density of states): 51 s on 16 vCPUs (AMD EPYC)."]}}